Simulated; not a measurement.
{"formula": "NH4VO(PO4)·H2O", "space_group": "P2_1", "property": "band gap and magnetic moments under pressure", "method": {"name": "r²SCAN+U+rVV10 (U = 1 eV on V), from cells of slightly less and more volume with the shape and atoms relaxed, at 0 K", "program": "dft", "known_error": "In our tests of r²SCAN on nine mostly stiff crystals without moments, the gap's dE/d ln V was on average 1.0 eV from the measured one and its dE/dP 7 meV per GPa, though a soft crystal's error per GPa can be many times that, and those tests say nothing of a magnet's slopes."}, "notes": ["The remaining notes are on the crystal's structure and ground state.", "r²SCAN+U+rVV10 can choose the wrong magnetic order, or give one to a crystal that really has none.", "A U can give moments to a compound with one d electron that really has none, as it does the metal SrVO₃, and VO₂, whose ions really pair."], "caution": "The crystal's structure or ground state is in some doubt; see the notes after the results.", "values": {"gap_slope_with_pressure_meV_per_GPa": null, "gap_slope_with_log_volume_eV": null, "least_direct_gap_slope_with_log_volume_eV": null, "log_moment_slope_with_log_volume": null, "hydrostatic_bulk_modulus_GPa": null}, "structure": {"cell": {"a": 7.666, "b": 4.715, "c": 8.42, "beta": 117.31}, "sites": [["N", "2a", 0.1391, 0, -0.1332], ["H", "2a", 0.0676, 0.0411, 0.419], ["H", "2a", 0.0128, 0.9752, 0.7514], ["H", "2a", 0.1316, 0.18, -0.0665], ["H", "2a", 0.1573, 0.8212, -0.0542], ["H", "2a", 0.243, 0.9339, 0.3807], ["H", "2a", 0.2566, 0.0206, 0.8392], ["V", "2a", 0.3534, 0.4099, 0.5885], ["P", "2a", 0.3867, 0.4648, 0.2198], ["O", "2a", 0.1915, 0.5098, 0.0603], ["O", "2a", 0.1812, 0.1007, 0.4019], ["O", "2a", 0.155, 0.5457, 0.5769], ["O", "2a", 0.3923, 0.5987, 0.396], ["O", "2a", 0.4371, 0.1483, 0.2463], ["O", "2a", 0.4418, 0.133, 0.7852]], "relaxed_in": "r²SCAN+U+rVV10 (U = 1 eV on V)", "starting_structure": "a measured one from the Crystallography Open Database"}, "ground_state": {"method": "r²SCAN+U+rVV10", "program": "dft", "energy_above_hull_meV_per_atom": 19, "band_gap_eV": 2.3, "magnetic_order": "ferromagnetic", "kind_of_order_is_decided_in_this_method": false}, "notes_on_the_results": {"notes": ["Under pressure the structure rearranges, with atoms moving by up to 0.19 Å, so the numbers that follow may be far off, and don't count as results. With 2% less and more volume (steps of 0.02 in ln V), and the shape and atoms relaxed, in the same magnetic order, the pressure changes by +0.16 and −0.20 GPa, which is a bulk modulus of 9.0 GPa. Each 1% of volume changes a by −0.05%, b by −0.09% and c by 0.90%, and the angles too. The r²SCAN+U+rVV10 gap changes by −17 meV when squeezed and by +12 meV when stretched, so dE/d ln V is 0.73 eV and dE/dP is −81.3 meV per GPa. The least direct gap changes by −20 meV when squeezed and by +15 meV when stretched, so its dE/d ln V is 0.86 eV and its dE/dP is −96.4 meV per GPa. The integral of the spin density's size, which is 0.09 μB per atom, changes by −0.22% when squeezed and by +0.20% when stretched, so d ln m/d ln V is 0.10. The net moment doesn't change.", "The remaining notes are on the crystal's structure and ground state.", "The crystal's relaxation moved far from the starting structure.", "Its cell's a ends 13% longer than in the measured structure from which it began, which is beyond the usual error.", "The magnetic order is undecided, since the lowest states are too close to rank with confidence."]}, "run_times": {"this_property": ["r²SCAN+U+rVV10 relaxation in a fixed cell, 7 runs (30 atoms, 150 k-points, spin-polarised): from 41 s (1 step) to 2.7 min (8 steps) on 16 vCPUs (AMD EPYC), summing to 13 min.", "r²SCAN+U+rVV10 single point with band energies, 3 runs (30 atoms, 150 k-points, spin-polarised): from 41 s to 46 s (both of those: bands at 64 k-points) on 16 vCPUs (AMD EPYC), summing to 2.1 min.", "Together these used 3.9 vCPU-hours."]}}